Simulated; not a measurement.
{"formula": "RhPtZn6", "space_group": "Pmm2", "property": "relaxed structure and formation energy", "method": {"name": "r²SCAN", "program": "dft", "known_error": "On alloys and other crystals with few anions or none in our tests, it missed measured formation enthalpies by 0.05 eV per atom and volumes by 1.5% on average. Its competing phases and elements may have used any of our builds. Put on one zero, their energies agreed within 0.13 meV per atom in nine of ten, but about one magnetic run in fifty ended in another state."}, "notes": ["A learned potential took the relaxation's first steps, and DFT finished it. No distortion of lower symmetry was looked for, except any that an order of spins or orbitals brings, so the crystal may be unstable against one.", "The values with spin–orbit coupling rest on a further run, with no atom moved. All the others leave it out.", "The hull is built from a list of measured and predicted phases of these elements, in the same method. Most of those were relaxed by a learned potential and then loosely by DFT, which in a few left the potential's cell as it was.", "In our tests the cohesive energies of 22 transition metals missed by 0.4 eV per atom on average, and a compound carries its elements' errors in proportion.", "The states at the Fermi level are averaged over about 0.1 eV.", "A label such as Zn1 counts that element's sites, in the structure's order.", "The formation energy is relative to fcc Rh, fcc Pt and hcp Zn.", "Our list of phases has no other structure of this formula, so none was compared."], "values": {"formation_energy_eV_per_atom": -0.389, "energy_above_hull_meV_per_atom": 24, "cohesive_energy_eV_per_atom": 2.88, "band_gap_eV": 0.0, "states_at_fermi_level_per_eV_per_atom": 0.3, "unenhanced_sommerfeld_coefficient_mJ_per_K2_per_mol_of_atoms": 0.7, "density_g_per_cm3": 10.41, "volume_Å3_per_atom": 13.76, "magnetic_order": "none", "formation_energy_with_spin_orbit_eV_per_atom": -0.38, "band_gap_with_spin_orbit_eV": 0.0, "states_at_fermi_level_with_spin_orbit_per_eV_per_atom": 0.3, "dimensions_of_bonding": 3, "is_polar": true, "nearest_neighbours_Å": {"Zn–Zn": 2.56, "Rh–Zn": 2.61, "Pt–Zn": 2.63}, "neighbours": {"Rh": "12 Zn at 2.61 to 2.78 Å [anticuboctahedron]", "Pt": "12 Zn at 2.63 to 2.78 Å [anticuboctahedron]", "Zn1": "2 Pt at 2.63 Å, 2 Rh at 2.65 Å and 8 Zn (4 at 2.69, 2 at 2.72 and 2 at 2.82 Å) [anticuboctahedron]", "Zn2": "2 Rh at 2.61 Å, 2 Pt at 2.65 Å and 8 Zn (2 at 2.65, 4 at 2.70 and 2 at 2.86 Å) [anticuboctahedron]", "Zn3": "8 Zn at 2.56 to 2.82 Å, 2 Pt at 2.69 Å and 2 Rh at 2.69 and 2.78 Å [anticuboctahedron]", "Zn4": "8 Zn at 2.63 to 2.86 Å, 2 Rh at 2.66 Å and 2 Pt at 2.72 and 2.78 Å [anticuboctahedron]"}, "shortest_distances_of_other_pairs_Å": {"Rh–Pt": 3.78}, "lowest_mixture_of_other_formulas": [{"formula": "PtZn3", "space_group": "I4/mmm", "share_of_atoms": 0.5, "formation_energy_eV_per_atom": -0.441, "structure_is_from": "the Materials Project"}, {"formula": "RhZn3", "space_group": "I4/mmm", "share_of_atoms": 0.5, "formation_energy_eV_per_atom": -0.386, "structure_is_from": "Alexandria"}], "energy_above_that_mixture_meV_per_atom": 24}, "structure": {"cell": {"a": 4.31, "b": 5.291, "c": 4.827}, "sites": [["Rh", "1a", 0, 0, 0], ["Pt", "1d", 0.5, 0.5, 0.3359], ["Zn", "1b", 0, 0.5, 0.0219], ["Zn", "1c", 0.5, 0, 0.3044], ["Zn", "2g", 0, 0.2419, 0.5101], ["Zn", "2h", 0.5, 0.2513, 0.8292]], "relaxed_in": "r²SCAN", "before_relaxation": {"source": "a calculated one from the Open Quantum Materials Database", "space_group": "Pmm2", "cell": {"a": 4.356, "b": 5.345, "c": 4.864}, "sites": [["Rh", "1a", 0, 0, 0], ["Pt", "1d", 0.5, 0.5, 0.3375], ["Zn", "1b", 0, 0.5, 0.0246], ["Zn", "1c", 0.5, 0, 0.3081], ["Zn", "2g", 0, 0.2421, 0.5116], ["Zn", "2h", 0.5, 0.2512, 0.8312]]}}, "notes_on_the_results": {"notes": ["No lower state came from starting with parallel or opposed spins."]}, "run_times": {"relaxation_and_ground_state": ["The learned potential PET-MAD, first guess at the structure, which DFT may not use (8 atoms): 13 s on 4 vCPUs (Intel Xeon).", "r²SCAN single point, 10 runs (8 atoms): from 10 s (336 k-points, light settings) to 24 s (784 k-points) on 4 vCPUs (AMD EPYC), summing to 2.5 min.", "r²SCAN single point, 4 runs (16 atoms, spin-polarised, light settings): from 9 s (160 k-points) to 22 s (168 k-points) on 16 vCPUs, summing to 59 s.", "r²SCAN relaxation, 2 runs (8 atoms): 14 s (336 k-points, 6 steps) and 15 s (784 k-points, 4 steps) on 16 vCPUs (AMD EPYC).", "r²SCAN single point with band energies (8 atoms, 420 k-points, bands at 330 k-points): 13 s on 16 vCPUs (AMD EPYC).", "r²SCAN single point with density of states (8 atoms, 216 k-points, 1,728-point k-mesh for the density of states): 13 s on 16 vCPUs (AMD EPYC).", "r²SCAN+SOC single point with density of states (8 atoms, 216 k-points, 1,728-point k-mesh for the density of states): 32 s on 16 vCPUs (AMD EPYC).", "Together these used 50 vCPU-minutes."]}}